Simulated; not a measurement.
{"formula": "CsNd(SeO3)2", "space_group": "C2/c", "property": "orbital make-up of the electronic states", "method": {"name": "r²SCAN, with Löwdin's projections of the states", "program": "our DFT code", "known_error": "In our tests on 61 crystals, our DFT code and VASP agreed within 0.05 eV on a centre and 1 point on a share nine times in ten, but another choice of orbitals often changes a share by 10 to 60% of itself, and typically moves a centre by 0.1 eV, or by 0.3 for an early metal's d and 0.7 for a metal's p."}, "notes": ["Our DFT code projects the states on free atoms' orbitals, made orthogonal by Löwdin's method, and our own script averages over energy, so counts and shares are approximate.", "A shell's centre is the mean energy of the middle 80% of its filled states, over all its element's atoms, and its marks are the means around their 10% and 90% points. Its count includes its share of the bonds, so a formally empty shell has one too.", "What a shell has below the lowest energy that is counted, as in the 2s bands of N, O and F, is left out, so its count can be short.", "Energies are from the valence-band top, and states are counted down to −12 eV, or −17 for Cs 5p. A shell may have gaps between its marks, so its centre is a mean and needn't be a level. Weight in a distant band can pull a mark far out, and the centre too.", "The shares of the highest filled and the lowest empty state are means over any states that are degenerate with them. Those within 0.3 eV can differ, since a flatter band nearby can outweigh that state.", "The rest of the states lies in shells that aren't named, such as most elements' outer s, or in no orbital, as between the atoms. Most metals' empty p shells aren't projected on, so their neighbours' counts and shares take in part of that weight.", "The empty d shell of Cs isn't projected on, so the other atoms' shares take in part of that weight.", "The d shell of Nd is wide enough to take in part of the neighbours' states, so its weight in the filled states can be too high.", "These states are calculated without spin–orbit coupling, which would split Cs 5p and Se 4p.", "The remaining notes are on the crystal's structure and ground state.", "Nd is calculated as trivalent, with its 4f electrons held in the core, so their moment and levels are left out. Its PAW file is pslibrary's, regenerated with an added f projector that was set by agreement with VASP.", "The gap in r²SCAN is usually too narrow, but the 4f levels that are left out, above all Pr's and Tb's, can really lie inside a wide gap, and make the real one narrower still."], "values": {"filled_shells": {"Cs 5p": {"electrons_per_atom": 6.0, "centre_eV": -6.2, "lower_mark_eV": -6.6, "upper_mark_eV": -4.6}, "Nd 5d": {"electrons_per_atom": 1.1, "centre_eV": -3.1, "lower_mark_eV": -6.3, "upper_mark_eV": -1.0}, "Se 4p": {"electrons_per_atom": 2.1, "centre_eV": -4.63, "lower_mark_eV": -6.5, "upper_mark_eV": -1.2}, "O 2p": {"electrons_per_atom": 4.9, "centre_eV": -2.35, "lower_mark_eV": -5.6, "upper_mark_eV": -0.6}}, "shares_within_0.3_eV_of_the_valence_band_top_percent": {"O 2p": 73, "Se 4p": 11, "Nd 5d": 1, "the rest": 14}, "shares_within_0.3_eV_of_the_conduction_band_bottom_percent": {"Se 4p": 43, "O 2p": 22, "Nd 5d": 15, "the rest": 21}, "shares_of_the_highest_filled_state_percent": {"O 2p": 72, "Se 4p": 14, "the rest": 14}, "shares_of_the_lowest_empty_state_percent": {"Se 4p": 40, "O 2p": 19, "Nd 5d": 19, "the rest": 22}}, "structure": {"cell": {"a": 8.95, "b": 10.738, "c": 7.941, "beta": 109.34}, "sites": [["Cs", "4e", 0, 0.1611, 0.25], ["Nd", "4e", 0, 0.5562, 0.25], ["Se", "8f", 0.2086, 0.121, 0.804], ["O", "8f", 0.093, 0.3916, 0.0668], ["O", "8f", 0.1798, 0.2729, 0.7494], ["O", "8f", 0.2326, 0.0508, 0.6235]], "relaxed_in": "r²SCAN", "starting_structure": "a calculated one from the Alexandria database"}, "ground_state": {"method": "r²SCAN", "program": "our DFT code", "energy_above_hull_meV_per_atom": 0, "magnetic_order_without_4f_moments": "none"}, "notes_on_the_results": {"notes": ["The highest energy at which Cs 5p holds most of the states is −6.09 eV, and the next band begins 0.30 eV above that."]}, "run_times": {"this_property": ["Our DFT code, r²SCAN single point with density of states (20 atoms, 4×4×4 k-mesh, 648-point k-mesh for the density of states): 60 s on 16 vCPUs (Intel Xeon)."]}}